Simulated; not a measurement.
{"formula": "Rb4Cd3Br10", "space_group": "I4/mmm", "property": "relaxed structure and formation energy", "method": {"name": "r²SCAN+rVV10", "program": "dft"}, "notes": ["A learned potential took the relaxation's first steps, and DFT finished it. No distortion of lower symmetry was looked for, except any that an order of spins or orbitals brings, so the crystal may be unstable against one.", "The hull is built from a list of measured and predicted phases of these elements, in the same method. Most of those were relaxed by a learned potential and then loosely by DFT, which in a few left the potential's cell as it was.", "A label such as Rb1 counts that element's sites, in the structure's order.", "The formation energy is relative to bcc Rb, hcp Cd and solid Br₂.", "Our list of phases has no other structure of this formula, so none was compared.", "The gap of a halide in r²SCAN+rVV10 is typically 25 to 35% too narrow, by our tests."], "values": {"formation_energy_eV_per_atom": -1.49, "energy_above_hull_meV_per_atom": 37, "cohesive_energy_eV_per_atom": 2.79, "band_gap_eV": 1.88, "gap_is_direct": false, "least_direct_gap_eV": 2.36, "density_g_per_cm3": 4.29, "volume_Å3_per_atom": 33.68, "magnetic_order": "none", "dimensions_of_bonding": 3, "is_polar": false, "nearest_neighbours_Å": {"Cd–Br": 2.68, "Rb–Br": 3.38}, "neighbours": {"Rb1": "9 Br (1 at 3.38, 4 at 3.57 and 4 at 3.91 Å)", "Rb2": "12 Br (4 at 3.77, 4 at 3.84 and 4 at 3.86 Å) [RbBr₁₂ cuboctahedron]", "Cd1 and Cd2": "6 Br at 2.68 to 2.81 Å [CdBr₆ octahedron, angles 85 to 95°]", "Br1, Br2 and Br4": "2 Cd at 2.73 to 2.81 Å (170 to 180° apart) and 4 Rb at 3.57 to 3.86 Å", "Br3": "1 Cd at 2.68 Å and 5 Rb (1 at 3.38 and 4 at 3.91 Å)"}, "lowest_mixture_of_other_formulas": [{"formula": "RbCdBr3", "space_group": "Pnma", "share_of_atoms": 0.784, "formation_energy_eV_per_atom": -1.463, "structure_is_from": "the Materials Project"}, {"formula": "Rb4CdBr6", "space_group": "R-3c", "share_of_atoms": 0.216, "formation_energy_eV_per_atom": -1.758, "structure_is_from": "the Materials Project"}], "energy_above_that_mixture_meV_per_atom": 37}, "structure": {"cell": {"a": 5.461, "c": 38.403}, "sites": [["Rb", "4e", 0, 0, 0.3019], ["Rb", "4e", 0, 0, 0.4321], ["Cd", "2a", 0, 0, 0], ["Cd", "4e", 0, 0, 0.1442], ["Br", "4c", 0, 0.5, 0], ["Br", "4e", 0, 0, 0.071], ["Br", "4e", 0, 0, 0.2139], ["Br", "8g", 0, 0.5, 0.1383]], "relaxed_in": "r²SCAN+rVV10", "before_relaxation": {"source": "a calculated one from the Alexandria database", "space_group": "I4/mmm", "cell": {"a": 5.591, "c": 39.123}, "sites": [["Rb", "4e", 0, 0, 0.3019], ["Rb", "4e", 0, 0, 0.4321], ["Cd", "2a", 0, 0, 0], ["Cd", "4e", 0, 0, 0.1442], ["Br", "4c", 0, 0.5, 0], ["Br", "4e", 0, 0, 0.0709], ["Br", "4e", 0, 0, 0.2133], ["Br", "8g", 0, 0.5, 0.1387]]}}, "notes_on_the_results": {"notes": ["Through its 6 Br, Cd1 shares corners with 6 Cd (Cd–Br–Cd 180°). Through its 6 Br, Cd2 shares corners with 5 Cd (Cd–Br–Cd 170 to 180°). That count leaves out Rb.", "The relaxed crystal is itself among the listed phases, one from Alexandria.", "No moments survive from a start with parallel spins.", "The band gap is indirect, from the zone-boundary point k = (0.5, 0.5, 0.5) to Γ. The least direct gap lies at Γ. Here k is in the reciprocal axes of the conventional cell."], "on_the_method": {"known_error": "On compounds with a large volume per atom in our tests, it missed measured formation enthalpies by 0.06 eV per atom and volumes by 1.7% on average. Its competing phases and elements may have used any of our builds. Put on one zero, their energies agreed within 0.13 meV per atom in nine of ten, but about one magnetic run in fifty ended in another state."}}, "run_times": {"relaxation_and_ground_state": ["The learned potential PET-MAD, first guess at the structure, which DFT may not use (17 atoms): 14 s on 4 vCPUs (AMD EPYC).", "r²SCAN+rVV10 single point, 2 runs (17 atoms): 11 s (25 k-points, spin-polarised) and 15 s (81 k-points) on 4 vCPUs.", "r²SCAN+rVV10 relaxation (17 atoms, 25 k-points, 6 steps): 6 s on 16 vCPUs (AMD EPYC).", "r²SCAN+rVV10 single point with band energies (17 atoms, 25 k-points, bands at 30 k-points): 5 s on 16 vCPUs (AMD EPYC).", "r²SCAN+rVV10 single point with band energies (17 atoms, 25 k-points, bands at 10 k-points): 13 s on 4 vCPUs (Intel Xeon).", "Together these used 6.5 vCPU-minutes."]}}